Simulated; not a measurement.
{"series": "Guests put into the same voids of amorphous Ti₃₈B₂₅N₃₇, in which only the guest changes", "guest": "In", "host": "amorphous Ti₃₈B₂₅N₃₇", "what": "One extra In atom, put in turn into each cell's roomiest void and the roomiest that lies 4.5 Å or more from that, and the lowest way that was found out of the place in which it comes to rest. That can be the site of a host atom, which it has pushed away. These are single hops, often uphill or with neighbours moving too, and not a path across the film.", "method": "Plane-wave PAW DFT in our DFT code, in neutral cells at the host's own lattice, with a Gaussian smearing of 0.1 eV and no vibrational terms. r²SCAN relaxed the atoms to about 0.025 eV/Å, and ran climbing-image elastic bands to 0.06, at the one k-point (¼, ¼, ¼) and without the program's default test that a top has only one unstable direction. Its energies are single points with a search for lower electronic states, on a shifted 2×2×2 mesh, with a smooth cutoff centred on 510 eV, and are extrapolated to no smearing. PBEsol and RPBE have the same structures, scaled to the host's volume in that functional, with no relaxation or search of their own, so a very low barrier can come out negative. They start from r²SCAN's state, or for a foreign guest from V to Ni afresh, with a moment on it.", "search": "The learned potential PET-MAD-S 1.6 let the guest fall, up to six times, to any lower state that it found within 2 Å or behind a barrier under 0.3 eV. It then pulled it in up to 16 directions until it rested in a well 2 Å or more away, and relaxed up to six of those paths. r²SCAN ran up to four of the lowest. From r²SCAN's start, another learned potential then made bands to up to 32 points around the guest, and r²SCAN ran up to three of the lowest. Where r²SCAN met a lower start, both searches proposed again from there, for up to six rounds in all. r²SCAN's lowest band from the last start that moves the guest 1.8 Å or more is given, with any that ends in a well preferred. In 3 of the voids a like guest's result pointed to a much lower path or site, so its path, or its whole structure with this guest in its place, was tried too, with more rounds from any lower start. ", "definitions": "The solution energy is the cell's with the guest, less the host's and that of an atom of the guest's element. Where the host relaxed to a lower state once the guest was taken out, that state is the reference (host_settled_by_eV). The barrier is the path's top over its start, and the top over the element is the sum of those two. Any settling of the glass along the path counts in its top and end. An element's reference is its crystal, relaxed in each functional: body-centred tetragonal In. A rate is (kT/h) exp(−barrier/kT), with that prefactor assumed, for a guest that is already at the start. It ignores the hop back, and so is no rate of diffusion. Neighbours lie within 0.45 Å of the sum of the two covalent radii. Charges and volumes are Bader's, and are null where the program warned of unstable basins at or beside the guest, and for Be, whose charges proved erratic. Moments are Hirshfeld's, and in a host that is otherwise no magnet a small one on the cell alone may be an artefact. atoms_near lists those within 3.6 Å of the guest, by their x, y and z from it in Å. band is at the one k-point, and gives each image's distance of the guest from its start in Å, and its energy in eV. Of the other bands, an unfinished one was usually stopped as too high, so its top is no saddle, and one to no well ends under 0.05 eV below its top. band's_warnings are the program's own codes. estimated_change_at_a_relaxed_volume_eV comes from the pressures and the bulk modulus, and isn't included in any value.", "lab_check": "This missed its check. It rests on three loose measurements of Cu's activation energy, with a mark of 25% on average. The last probably includes the energy of solution, and our mean top over the element is 58% under it. We found no value that we could use for amorphous Ta–N, Ta–Si–N, Ti–Si–N, W–N or a carbide. In 32 scored cases in metallic glasses the same barrier was on average 53% off, and too low in all. So these single hops' barriers and rates shouldn't be taken for those of long-range diffusion. No solution energy was checked.", "known_errors": "Sites differ, so in nitrides and carbides a case's mean solution energy has a standard error of about 0.24 eV (34% of its typical size), and its mean barrier one of 0.23 eV (18%). In other hosts those are 0.16 eV (26%) and 0.18 eV (16%). A missed path leaves a barrier too high, and a missed site leaves a solution energy too high and usually its barrier too low. A settling of the glass that no run exposed counts as binding, and leaves a solution energy too low. The later rounds of the search lowered the first round's top by over 0.1 eV in 161 of 791 voids. In 5% of hops the motion across the top is chiefly the host's, so the barrier of the guest's own step may differ. In 15 cases, a search twice as hard from another seed moved 90 solution energies by a mean of 0.24 eV (31% of their mean size): 22 down and 14 up by over 0.1 eV, and at worst by 2.0. It moved 88 barriers by a mean of 0.29 eV (22% of their mean size): 22 down and 24 up by over 0.1 eV, and at worst by 2.5. It moved those 15 cases' mean barriers by a mean of 0.16 eV (12% of their mean size). Going from the one k-point to the mesh moved 1309 barriers of voids and vacancies by a mean of 0.05 eV (5% of their mean size), and a 3×3×3 mesh then moved 16 voids' barriers by a mean of 0.02 eV (1% of their mean size). VASP's r²SCAN, on the same structures, differed from 23 barriers by a mean of 0.005 eV (0.5% of their mean size). The test of a top's order left 13 voids' barriers unchanged, 12 of them in metallic glasses. Three more, in trial cells of nitrides, gave no comparison, as the repeat found a lower start. No larger cell was tried.", "the_host": {"cells": "3 periodic cells with no surface, chosen from four or five for a low energy and no strong Bragg peak, though so small a cell can be partly ordered or demixed. Learned potentials quenched them from the melt (NEP89, under 1 GPa, at about 7 and 8 K/ps; PET-MAD-S 1.6 at about 300 K/ps), with springs to keep hot anions from pairing. The learned PET-MAD-S 1.6 annealed each briefly and kept whichever of 400 or more local disturbances, swaps of unlike atoms among them, lowered it, and r²SCAN relaxed it to about zero stress. Such a glass can still settle further, and a deposited film can be more porous, less pure or crystalline.", "atoms_in_a_cell": {"B": 30, "N": 45, "Ti": 45}, "in_r²SCAN_without_spin": {"density_g_cm3": 4.27, "one_cell's_rough_bulk_modulus_GPa": 180, "states_at_the_Fermi_level_per_eV_and_atom": 0.31, "mean_Bader_charges_e": {"B": 0.27, "N": -1.88, "Ti": 1.7}}}, "over_the_voids": {"solution_energy_eV": {"count": 6, "mean": {"PBEsol": 1.28, "RPBE": 1.98}, "r²SCAN's_range": [0.66, 2.54], "r²SCAN's_standard_error": 0.28, "methods'_agreement_beyond_0.05_eV": {"on_each_member's_sign": {"agree": 5, "disagree": 1}, "on_each_pair's_order": {"agree": 14, "disagree": 0, "too_close_to_tell": 1}}}, "barrier_eV": {"count": 6, "mean": {"r²SCAN": 1.7, "PBEsol": 1.63}, "r²SCAN's_range": [0.97, 2.29], "r²SCAN's_standard_error": 0.21, "methods'_agreement_beyond_0.05_eV": {"on_each_member's_sign": {"agree": 6, "disagree": 0}, "on_each_pair's_order": {"agree": 14, "disagree": 1}}}, "top_over_the_element_eV": {"count": 6, "mean": {"r²SCAN": 3.51, "PBEsol": 2.91, "RPBE": 3.53}, "r²SCAN's_range": [2.51, 4.58], "r²SCAN's_standard_error": 0.29, "methods'_agreement_beyond_0.05_eV": {"on_each_member's_sign": {"agree": 6, "disagree": 0}, "on_each_pair's_order": {"agree": 12, "disagree": 3}}}}, "voids": [{"cell": 1, "solution_energy_eV": {"r²SCAN": 1.54, "PBEsol": 0.91, "RPBE": 1.74}, "end_over_start_eV": {"r²SCAN": 0.76, "PBEsol": 0.99, "RPBE": 0.53}, "log10_of_the_hop's_rate_per_s": {"100 °C": {"r²SCAN": -0.1, "PBEsol": -1.2, "RPBE": 2.4, "spread": 3.6}, "400 °C": {"r²SCAN": 5.9, "PBEsol": 5.4, "RPBE": 7.4, "spread": 2.0}}, "in_r²SCAN": {"start's_distance_from_the_void_Å": 0.5, "at_the_start": {"neighbours": {"B": {"count": 1, "shortest_Å": 2.69, "mean_Å": 2.69}, "N": {"count": 2, "shortest_Å": 2.25, "mean_Å": 2.27}, "Ti": {"count": 9, "shortest_Å": 2.58, "mean_Å": 3.11}}, "charge_e": 0.43, "volume_Å³": 20.1, "moment_μB": 0.0}, "host_atoms_displaced_over_1_Å_at_the_start": {"N": 1}, "rise_in_the_cell's_pressure_on_insertion_GPa": 1.27, "estimated_change_at_a_relaxed_volume_eV": {"solution_energy": -0.04, "barrier": -0.11}, "at_the_top": {"neighbours": {"B": {"count": 2, "shortest_Å": 2.22, "mean_Å": 2.42}, "N": {"count": 1, "shortest_Å": 2.2, "mean_Å": 2.2}, "Ti": {"count": 5, "shortest_Å": 2.55, "mean_Å": 2.85}}, "charge_e": 0.24, "volume_Å³": 21.3, "moment_μB": 0.0}, "moving_most_across_the_top": "the guest", "at_the_end": {"neighbours": {"B": {"count": 2, "shortest_Å": 2.23, "mean_Å": 2.38}, "N": {"count": 2, "shortest_Å": 2.34, "mean_Å": 2.4}, "Ti": {"count": 7, "shortest_Å": 2.6, "mean_Å": 3.06}}, "charge_e": 0.35, "volume_Å³": 19.4, "moment_μB": 0.0}, "jump_Å": 2.78, "neighbours_left_behind": 8, "other_atoms_that_moved_over_1_Å": [], "band": [[0.0, 0.0], [0.4, 0.18], [0.8, 0.51], [1.2, 0.84], [1.7, 0.99], [2.4, 0.82], [2.8, 0.73]], "other_bands'_tops_eV": ["0.99", "0.99", "0.99"], "moved_with_spin": false, "rise_in_the_cell's_pressure_from_start_to_top_GPa": 1.3}}, {"cell": 1, "took_the_site_of_a_host_atom": "N", "solution_energy_eV": {"r²SCAN": 0.66, "PBEsol": -0.07, "RPBE": 0.76}, "barrier_eV": {"r²SCAN": 2.29, "PBEsol": 2.35, "RPBE": 2.2}, "top_over_the_element_eV": {"r²SCAN": 2.96, "PBEsol": 2.28, "RPBE": 2.97}, "end_over_start_eV": {"r²SCAN": 1.75, "PBEsol": 1.72, "RPBE": 1.69}, "log10_of_the_hop's_rate_per_s": {"100 °C": {"r²SCAN": -18.1, "PBEsol": -18.8, "RPBE": -16.9, "spread": 1.9}, "400 °C": {"r²SCAN": -4.0, "PBEsol": -4.4, "RPBE": -3.4, "spread": 1.0}}, "in_r²SCAN": {"start's_distance_from_the_void_Å": 1.7, "at_the_start": {"neighbours": {"B": {"count": 2, "shortest_Å": 2.42, "mean_Å": 2.43}, "Ti": {"count": 7, "shortest_Å": 2.8, "mean_Å": 3.06}}, "charge_e": 0.05, "volume_Å³": 23.2, "moment_μB": 0.0, "cell's_moment_μB": 0.2, "atoms_near": "B -1.86 -0.61 -1.42; B -0.81 0.70 2.20; N 1.51 -1.85 1.28; Ti 0.09 -0.84 -2.67; Ti 1.06 -0.51 2.71; Ti 0.89 2.40 1.53; Ti 1.49 -2.57 -0.63; Ti -1.35 -2.63 -0.69; N -1.71 0.25 -2.50; N 2.33 0.92 1.74; Ti -2.40 -1.24 1.71; N -1.08 2.13 2.22; Ti 3.25 -0.57 0.84; B 2.40 -0.98 -2.23; N 0.20 3.43 -0.09; N -3.43 0.03 0.45; N 3.16 -1.11 -1.03; B -3.35 -1.09 -0.58; N -2.26 2.78 -0.19"}, "host_atoms_displaced_over_1_Å_at_the_start": {"B": 1, "N": 4, "Ti": 1}, "rise_in_the_cell's_pressure_on_insertion_GPa": 0.36, "estimated_change_at_a_relaxed_volume_eV": {"solution_energy": 0.0, "barrier": -0.08}, "at_the_top": {"neighbours": {"B": {"count": 2, "shortest_Å": 2.4, "mean_Å": 2.42}, "N": {"count": 1, "shortest_Å": 2.3, "mean_Å": 2.3}, "Ti": {"count": 6, "shortest_Å": 2.71, "mean_Å": 3.03}}, "charge_e": 0.11, "volume_Å³": 24.1, "moment_μB": 0.0}, "moving_most_across_the_top": "the guest", "at_the_end": {"neighbours": {"B": {"count": 3, "shortest_Å": 2.39, "mean_Å": 2.5}, "Ti": {"count": 7, "shortest_Å": 2.69, "mean_Å": 3.05}}, "charge_e": -0.15, "volume_Å³": 24.1, "moment_μB": 0.0}, "jump_Å": 3.5, "neighbours_left_behind": 7, "other_atoms_that_moved_over_1_Å": ["B 2.1", "N 1.0"], "band": [[0.0, 0.0], [0.0, 0.0], [0.2, 0.01], [0.4, 0.49], [0.8, 0.47], [1.4, 0.63], [1.5, 1.06], [1.8, 1.67], [2.5, 2.28], [3.2, 1.9], [3.5, 1.74]], "band's_warnings": ["neb_end_point"], "other_bands'_tops_eV": ["3.09", "3.12", "3.42 (unfinished)"], "moved_with_spin": false, "rise_in_the_cell's_pressure_from_start_to_top_GPa": 1.54}}, {"cell": 2, "solution_energy_eV": {"PBEsol": 1.64, "RPBE": 2.41}, "barrier_eV": {"PBEsol": 1.37}, "top_over_the_element_eV": {"PBEsol": 3.01, "RPBE": 4.03}, "end_over_start_eV": {"PBEsol": 1.3, "RPBE": 1.55}, "log10_of_the_hop's_rate_per_s": {"100 °C": {"r²SCAN": -9.0, "PBEsol": -5.6, "RPBE": -9.0, "spread": 3.4}, "400 °C": {"r²SCAN": 1.0, "PBEsol": 2.9, "RPBE": 1.0, "spread": 1.9}}, "in_r²SCAN": {"start's_distance_from_the_void_Å": 0.5, "at_the_start": {"neighbours": {"N": {"count": 1, "shortest_Å": 2.32, "mean_Å": 2.32}, "Ti": {"count": 8, "shortest_Å": 2.59, "mean_Å": 2.91}}, "charge_e": -0.27, "volume_Å³": 21.3, "moment_μB": 0.0}, "host_atoms_displaced_over_1_Å_at_the_start": {"B": 2, "N": 1}, "rise_in_the_cell's_pressure_on_insertion_GPa": 1.87, "estimated_change_at_a_relaxed_volume_eV": {"solution_energy": -0.08, "barrier": 0.04}, "at_the_top": {"neighbours": {"B": {"count": 1, "shortest_Å": 2.54, "mean_Å": 2.54}, "N": {"count": 2, "shortest_Å": 2.24, "mean_Å": 2.25}, "Ti": {"count": 8, "shortest_Å": 2.74, "mean_Å": 3.12}}, "charge_e": 0.08, "volume_Å³": 23.2, "moment_μB": 0.0, "cell's_moment_μB": 1.2, "atoms_near": "N -0.84 -0.76 1.93; N 1.67 0.09 1.54; B 0.65 -0.78 2.33; N 0.68 2.33 -0.91; Ti -0.33 -1.57 -2.22; Ti -0.59 1.36 -2.35; N -1.97 -0.11 -2.06; Ti -0.47 2.79 0.94; Ti -2.43 0.50 1.73; Ti -0.73 -2.73 1.71; Ti 2.09 1.43 -2.23; Ti 3.21 0.91 0.56; N 1.51 -0.36 -3.01; Ti -2.96 -1.58 -0.65"}, "moving_most_across_the_top": "Ti, 2.8 Å from the guest", "at_the_end": {"neighbours": {"B": {"count": 1, "shortest_Å": 2.55, "mean_Å": 2.55}, "N": {"count": 3, "shortest_Å": 2.28, "mean_Å": 2.33}, "Ti": {"count": 8, "shortest_Å": 2.74, "mean_Å": 3.14}}, "charge_e": 0.18, "volume_Å³": 22.6, "moment_μB": 0.0, "cell's_moment_μB": 0.8}, "jump_Å": 2.69, "neighbours_left_behind": 5, "other_atoms_that_moved_over_1_Å": ["Ti 2.9"], "band": [[0.0, 0.0], [0.1, 0.23], [0.3, 0.38], [0.6, 1.08], [0.9, 1.22], [1.1, 1.17], [1.4, 1.21], [1.9, 1.34], [2.4, 1.38], [2.6, 1.56], [2.7, 1.48]], "other_bands'_tops_eV": ["2.35 (unfinished)", "3.53 (unfinished)", "3.60 (unfinished)", "3.87 (unfinished)"], "moved_with_spin": false, "rise_in_the_cell's_pressure_from_start_to_top_GPa": -0.66}}, {"cell": 2, "solution_energy_eV": {"r²SCAN": 2.34, "PBEsol": 1.98, "RPBE": 2.5}, "barrier_eV": {"r²SCAN": 1.23, "PBEsol": 1.26, "RPBE": 1.22}, "top_over_the_element_eV": {"r²SCAN": 3.57, "PBEsol": 3.24, "RPBE": 3.72}, "end_over_start_eV": {"r²SCAN": 0.44, "PBEsol": 0.44, "RPBE": 0.42}, "log10_of_the_hop's_rate_per_s": {"100 °C": {"r²SCAN": -3.7, "PBEsol": -4.1, "RPBE": -3.6, "spread": 0.5}, "400 °C": {"r²SCAN": 3.9, "PBEsol": 3.7, "RPBE": 4.0, "spread": 0.3}}, "in_r²SCAN": {"start's_distance_from_the_void_Å": 0.4, "at_the_start": {"neighbours": {"B": {"count": 1, "shortest_Å": 2.3, "mean_Å": 2.3}, "N": {"count": 4, "shortest_Å": 2.18, "mean_Å": 2.25}, "Ti": {"count": 6, "shortest_Å": 2.72, "mean_Å": 2.89}}, "charge_e": 1.12, "volume_Å³": 13.3, "moment_μB": 0.0}, "host_atoms_displaced_over_1_Å_at_the_start": {}, "rise_in_the_cell's_pressure_on_insertion_GPa": 2.52, "estimated_change_at_a_relaxed_volume_eV": {"solution_energy": -0.13, "barrier": -0.04}, "at_the_top": {"neighbours": {"B": {"count": 2, "shortest_Å": 2.29, "mean_Å": 2.44}, "N": {"count": 4, "shortest_Å": 2.14, "mean_Å": 2.3}, "Ti": {"count": 7, "shortest_Å": 2.76, "mean_Å": 2.98}}, "charge_e": 1.08, "volume_Å³": 13.8, "moment_μB": 0.0}, "moving_most_across_the_top": "Ti, 2.8 Å from the guest", "at_the_end": {"neighbours": {"B": {"count": 2, "shortest_Å": 2.29, "mean_Å": 2.45}, "N": {"count": 3, "shortest_Å": 2.16, "mean_Å": 2.33}, "Ti": {"count": 6, "shortest_Å": 2.79, "mean_Å": 2.91}}, "charge_e": 0.83, "volume_Å³": 15.6, "moment_μB": 0.0}, "jump_Å": 2.34, "neighbours_left_behind": 7, "other_atoms_that_moved_over_1_Å": ["Ti 2.4"], "band": [[0.0, 0.0], [0.1, 0.67], [0.2, 1.3], [0.4, 0.89], [0.7, 0.42], [1.2, 0.33], [1.2, 0.32], [1.7, 0.35], [2.3, 0.3]], "other_bands'_tops_eV": ["1.30", "1.30", "1.41", "1.81 (unfinished)", "2.62 (unfinished)"], "moved_with_spin": false, "rise_in_the_cell's_pressure_from_start_to_top_GPa": 0.32}}, {"cell": 3, "doubts": ["Some of these results are doubtful; see the notes after them."], "solution_energy_eV": {"PBEsol": 1.05, "RPBE": 1.75}, "barrier_eV": {"r²SCAN": 2.07, "PBEsol": 2.06, "RPBE": 1.74}, "top_over_the_element_eV": {"r²SCAN": 3.69, "PBEsol": 3.11, "RPBE": 3.49}, "end_over_start_eV": {"r²SCAN": 1.57, "PBEsol": 1.67, "RPBE": 1.41}, "log10_of_the_hop's_rate_per_s": {"100 °C": {"r²SCAN": -15.1, "PBEsol": -15.0, "RPBE": -10.6, "spread": 4.5}, "400 °C": {"r²SCAN": -2.4, "PBEsol": -2.3, "RPBE": 0.1, "spread": 2.5}}, "host_settled_by_eV": {"r²SCAN": 0.37}, "in_r²SCAN": {"start's_distance_from_the_void_Å": 0.8, "at_the_start": {"neighbours": {"B": {"count": 4, "shortest_Å": 2.22, "mean_Å": 2.47}, "N": {"count": 2, "shortest_Å": 2.5, "mean_Å": 2.51}, "Ti": {"count": 8, "shortest_Å": 2.67, "mean_Å": 3.04}}, "charge_e": 0.45, "volume_Å³": 16.4, "moment_μB": 0.0, "atoms_near": "B -0.79 0.84 -1.90; B -0.07 0.42 2.30; N 2.06 -1.42 -0.05; N 1.86 1.46 -0.86; B -1.16 -1.05 2.14; Ti -0.23 -1.42 -2.25; B 1.07 -2.38 -0.57; Ti 1.58 1.98 1.09; Ti 1.20 -1.89 1.77; N -0.58 1.92 2.20; N -2.91 0.43 0.61; Ti -2.73 -0.23 -1.31; B -2.64 -0.95 1.23; Ti -1.21 -2.86 0.40; Ti -2.08 2.36 0.10; N 1.17 0.10 2.99; N -1.99 -2.12 -1.43; Ti 1.72 0.77 -2.75; Ti 3.37 -0.01 -0.06; N 1.69 -1.23 -2.88"}, "host_atoms_displaced_over_1_Å_at_the_start": {"N": 3}, "rise_in_the_cell's_pressure_on_insertion_GPa": 2.09, "estimated_change_at_a_relaxed_volume_eV": {"solution_energy": 0.01, "barrier": -0.16}, "at_the_top": {"neighbours": {"B": {"count": 1, "shortest_Å": 2.36, "mean_Å": 2.36}, "N": {"count": 2, "shortest_Å": 2.27, "mean_Å": 2.42}, "Ti": {"count": 5, "shortest_Å": 2.7, "mean_Å": 2.96}}, "charge_e": 0.5, "volume_Å³": 18.5, "moment_μB": 0.0}, "moving_most_across_the_top": "the guest", "at_the_end": {"neighbours": {"B": {"count": 2, "shortest_Å": 2.27, "mean_Å": 2.42}, "N": {"count": 1, "shortest_Å": 2.38, "mean_Å": 2.38}, "Ti": {"count": 7, "shortest_Å": 2.61, "mean_Å": 2.9}}, "charge_e": 0.27, "volume_Å³": 18.1, "moment_μB": 0.0}, "jump_Å": 3.12, "neighbours_left_behind": 10, "other_atoms_that_moved_over_1_Å": ["Ti 2.3", "N 1.1"], "band": [[0.0, 0.0], [0.1, 0.25], [0.2, 1.95], [0.4, 1.33], [0.6, 1.95], [0.7, 1.96], [0.9, 2.13], [1.9, 2.07], [2.9, 1.74], [3.0, 1.66], [3.1, 1.53]], "other_bands'_tops_eV": ["3.22 (unfinished)", "3.70 (unfinished)", "4.78 (unfinished)", "5.24 (unfinished)", "3.04 (unfinished)"], "moved_with_spin": false, "rise_in_the_cell's_pressure_from_start_to_top_GPa": 1.98}, "notes_on_the_results": {"doubts": ["The host settled by 0.4 eV around this guest, so its cell is no longer quite the one that other guests met."]}}, {"cell": 3, "took_the_site_of_a_host_atom": "Ti", "solution_energy_eV": {"r²SCAN": 2.54, "PBEsol": 2.17, "RPBE": 2.7}, "barrier_eV": {"r²SCAN": 2.04, "PBEsol": 1.71, "RPBE": 1.79}, "top_over_the_element_eV": {"r²SCAN": 4.58, "PBEsol": 3.88, "RPBE": 4.48}, "end_over_start_eV": {"r²SCAN": 0.72, "PBEsol": 0.41, "RPBE": 0.61}, "log10_of_the_hop's_rate_per_s": {"100 °C": {"r²SCAN": -14.6, "PBEsol": -10.1, "RPBE": -11.3, "spread": 4.5}, "400 °C": {"r²SCAN": -2.1, "PBEsol": 0.4, "RPBE": -0.2, "spread": 2.5}}, "in_r²SCAN": {"start's_distance_from_the_void_Å": 1.8, "at_the_start": {"neighbours": {"N": {"count": 3, "shortest_Å": 2.23, "mean_Å": 2.29}, "Ti": {"count": 5, "shortest_Å": 2.56, "mean_Å": 3.01}}, "charge_e": 0.78, "volume_Å³": 17.6, "moment_μB": 0.0}, "host_atoms_displaced_over_1_Å_at_the_start": {"N": 1, "Ti": 1}, "rise_in_the_cell's_pressure_on_insertion_GPa": 2.14, "estimated_change_at_a_relaxed_volume_eV": {"solution_energy": -0.1, "barrier": 0.0}, "at_the_top": {"neighbours": {"B": {"count": 1, "shortest_Å": 2.62, "mean_Å": 2.62}, "N": {"count": 3, "shortest_Å": 2.25, "mean_Å": 2.35}, "Ti": {"count": 5, "shortest_Å": 2.81, "mean_Å": 3.08}}, "charge_e": 0.78, "volume_Å³": 18.5, "moment_μB": 0.0}, "moving_most_across_the_top": "the guest", "at_the_end": {"neighbours": {"B": {"count": 3, "shortest_Å": 2.46, "mean_Å": 2.57}, "N": {"count": 2, "shortest_Å": 2.26, "mean_Å": 2.41}, "Ti": {"count": 5, "shortest_Å": 2.78, "mean_Å": 3.04}}, "charge_e": 0.38, "volume_Å³": 19.6, "moment_μB": 0.0}, "jump_Å": 2.24, "neighbours_left_behind": 6, "other_atoms_that_moved_over_1_Å": ["B 2.1", "Ti 1.7", "N 1.5", "N 1.1"], "band": [[0.0, 0.0], [0.7, 0.31], [0.9, 0.98], [1.2, 1.67], [1.4, 1.9], [1.9, 1.98], [2.2, 1.87], [2.2, 1.47], [2.2, 1.44], [2.2, 0.94], [2.2, 0.74]], "other_bands'_tops_eV": ["2.07", "2.53 (unfinished)", "2.69 (unfinished)", "3.69 (unfinished)", "2.46 (unfinished)"], "moved_with_spin": false, "rise_in_the_cell's_pressure_from_start_to_top_GPa": 0.02}}], "run_times": ["a search for paths on the learned potential PET-MAD-S 1.6 (121 atoms): 5,991 s on 16 vCPUs (AMD EPYC).", "r²SCAN relaxations and elastic bands in our DFT code, for a guest in a void, 28 runs (121 atoms): 23 to 117 s each on one H100.", "searches for saddles and their ends with a learned potential, and not DFT, 12 runs (121 atoms): 32 to 111 s each on one shared H100.", "a search for paths on the learned potential PET-MAD-S 1.6, 7 runs (121 atoms): 2,282 to 5,173 s each on 4 vCPUs (AMD EPYC, AMD EPYC 9755, Intel Xeon).", "searches for lower electronic states, and single points in r²SCAN, PBEsol and RPBE, in our DFT code, 8 runs (120 to 121 atoms): 30 to 103 s each on one H100.", "r²SCAN relaxation of an element's crystal in our DFT code (1 atoms): 19 s on 8 vCPUs (AMD EPYC).", "PBEsol relaxation of an element's crystal in our DFT code (1 atoms): 16 s on 8 vCPUs (AMD EPYC).", "RPBE relaxation of an element's crystal in our DFT code (1 atoms): 20 s on 8 vCPUs (AMD EPYC).", "searches for lower electronic states, and single points in r²SCAN, PBEsol and RPBE, in our DFT code, 2 runs (120 atoms): 26 to 29 s each on one H200."]}